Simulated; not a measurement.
{"formula": "CaLaB12", "space_group": "P4/mmm", "property": "orbital make-up of the electronic states", "method": {"name": "r²SCAN, with Löwdin's projections of the states", "program": "our DFT code", "known_error": "In our tests on 61 crystals, our DFT code and VASP agreed within 0.05 eV on a centre and 1 point on a share nine times in ten, but another choice of orbitals often changes a share by 10 to 60% of itself, and typically moves a centre by 0.1 eV, or by 0.3 for an early metal's d and 0.7 for a metal's p."}, "notes": ["Our DFT code projects the states on free atoms' orbitals, made orthogonal by Löwdin's method, and our own script averages over energy, so counts and shares are approximate.", "A shell's centre is the mean energy of the middle 80% of its filled states, over all its element's atoms, and its marks are the means around their 10% and 90% points. Its count includes its share of the bonds, so a formally empty shell has one too.", "Energies are from the Fermi level, and states are counted down to −12 eV, or −17 for La 5d and B 2p. A shell may have gaps between its marks, so its centre is a mean and needn't be a level. Weight in a distant band can pull a mark far out, and the centre too.", "Densities of states are of both spins, and are converged to about 5%, except beside narrow peaks and in dips. Those at the Fermi level are averaged over about 0.1 eV, so beside a steep edge they take in its tail.", "The rest of the states lies in shells that aren't named, such as most elements' outer s, or in no orbital, as between the atoms. Most metals' empty p shells aren't projected on, so their neighbours' counts and shares take in part of that weight.", "The empty d shell of Ca is projected on for the shares, and not for the counts.", "The d shells of Ca and La are wide enough to take in part of the neighbours' states, so their weight in the filled states and at the Fermi level can be too high.", "The f shell of La is empty in the free atom, so its count is mixed in from other states, and its weight in the filled states and at the Fermi level depends much on the projection."], "structure": {"cell": {"a": 4.143, "c": 8.29}, "sites": [["Ca", "1a", 0, 0, 0], ["La", "1b", 0, 0, 0.5], ["B", "2h", 0.5, 0.5, 0.1], ["B", "2h", 0.5, 0.5, 0.3991], ["B", "8t", 0.2008, 0.5, 0.2488]], "relaxed_in": "r²SCAN", "starting_structure": "a calculated one, made by putting other elements into a structure from the Materials Project or the Crystallography Open Database and relaxing it with the learned potential PET-OMat"}, "values": {"filled_shells": {"La 5d": {"electrons_per_atom": 1.6, "centre_eV": -4.76, "lower_mark_eV": -10.0, "upper_mark_eV": -0.5}, "La 4f": {"electrons_per_atom": 0.2, "centre_eV": -3.05, "lower_mark_eV": -6.8, "upper_mark_eV": -0.4}, "B 2p": {"electrons_per_atom": 2.5, "centre_eV": -5.53, "lower_mark_eV": -11.6, "upper_mark_eV": -2.5}}, "states_at_the_fermi_level_per_eV_per_atom": 0.077, "mean_states_per_eV_per_atom_in_ranges_from_the_fermi_level": {"−1.5 to 0 eV": 0.052, "−0.3 to 0 eV": 0.071, "0 to 0.3 eV": 0.088, "0 to 1.5 eV": 0.19}, "shares_at_the_fermi_level_percent": {"B 2p": 48, "La 5d": 30, "Ca 3d": 10, "La 4f": 9, "the rest": 3}, "states_at_the_fermi_level_per_eV_per_atom_of_its_element": {"Ca 3d": 0.1, "La 5d": 0.32, "La 4f": 0.099, "B 2p": 0.043}}, "ground_state": {"method": "r²SCAN", "program": "our DFT code", "energy_above_hull_meV_per_atom": 1, "magnetic_order": "none"}, "notes_on_the_results": {"notes": ["Within 1.5 eV of the Fermi level the density of states, per eV and atom and averaged over about 0.1 eV, is highest (0.49) at the upper end of that range. Within 1.5 eV of the Fermi level it is lowest (0.036) at −1.10 eV."]}, "run_times": {"this_property": ["Our DFT code, r²SCAN single point with density of states, 2 runs (14 atoms, 405 k-points, 2,048-point k-mesh for the density of states): 12 s each on 16 vCPUs (AMD EPYC).", "Of these, the runs added for the analysis of the shells (methods run: r²SCAN) used 3.2 vCPU-minutes.", "Of these, the runs added for the analysis of the Fermi level (methods run: r²SCAN) used 3.2 vCPU-minutes.", "A calculation may also rest on runs that weren't added for it."]}}